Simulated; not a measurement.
{"material": "AlN with Ca on 8.33% of the cation sites and Si on 8.33% of the cation sites, as a (0001) film at +2% biaxial strain", "wanted": "its permittivity, stiffness and piezoelectric constants", "series": ["AlN with 4 X on cation sites and 4 Si on cation sites, in a cell of 48 formula units, as a film at +2% strain: the element X changes", "AlN with 4 Ca on cation sites and 4 X on cation sites, in a cell of 48 formula units, as a film at +2% strain: the element X changes", "AlN with 4 Ca on cation sites and 4 Si on cation sites, in a cell of 48 formula units, as a film: the strain changes", "AlN with n Ca on cation sites and n Si on cation sites, in a cell of 48 formula units, as a film at +2% strain: the number n changes"], "method": "Plane-wave PAW DFT in our DFT code, at 0 K, in a neutral periodic cell of 48 formula units, Al40Ca4Si4N48, with a smooth cutoff centred at 570 eV (510 in HSE06). Structures were searched with the learned potential PET-MAD, and relaxed on the forces of r²SCAN+rVV10. The cations are in one fixed quasi-random arrangement. The film is a bulk cell with no surfaces, whose plane is held at this strain from the same composition's stress-free wurtzite phase (positive is tensile). Its height is free. Values in r²SCAN, PBEsol and LDA are each relaxed again in that functional, on its own lattice. Gaps are between the last filled and the first empty level on four k-points that include Γ, after a search for lower electronic states, and HSE06's are on the r²SCAN+rVV10 structures. Optical permittivities and Born charges are by perturbation theory, on k-points that our DFT code refines. The ions' harmonic response, the stiffness and the Berry phases are by finite differences on the k-point (¼, ¼, ¼).", "definitions": "Permittivities are relative and at fixed strain, stiffnesses are at fixed field, and piezoelectric constants are the proper ones. All are those of one domain, with no part from moving walls, hopping defects or a change of phase. Axis 3 is c, from a cation to the anion that it bonds along c, and the tensors are averaged about it. d33f = e33/C33 and e31f = e31 − e33·C13/C33 are a clamped film's, kt² = e33²/(e33² + ε₀·ε33·C33), and the sound speed is the longitudinal one at open circuit. Stiffnesses are the slopes of the stress in the strained state, and C13 is that of σ3. The effective polar frequency is that at which one vibration with all the Born charges' strength would give the ions' part of the permittivity. The shifts are means along axis 3, for a field or a strain along it, and linearity is tested only there. Coordinations are Hoppe's effective ones.", "known_errors": ["Mean errors of r²SCAN+rVV10 against measurements at room temperature, with marks that were set beforehand: undoped wurtzites' stiffness, 5% on 15 values (mark 10%); undoped wurtzites' piezoelectric constants, 17% on 6 values (mark 20%); undoped wurtzites' static permittivity, 8% on 5 values (mark 15%); AlScN's stiffness, 5% on 14 values (mark 10%) and 8% on 6 changes with doping (mark 50%); AlScN's piezoelectric constants e, 10% on 11 values (mark 20%) and 22% on 2 changes with doping (mark 50%); AlScN's piezoelectric constants d, 13% on 7 values (mark 30%); d33 in wurtzite alloys other than AlScN, 57% on 4 values (mark 30%), which misses; their gain in d33, 37% on 6 changes with doping (mark 50%); AlN alloys' coupling, 36% on 7 values (mark 30%) and 65% on 2 changes with doping (mark 50%), which misses; AlN alloys' sound speed, 6% on 5 values (mark 7%) and 20% on 3 changes with doping (mark 50%); AlN alloys' static permittivity, 19% on 8 values (mark 20%); wurtzites' optical permittivity, 12% on 11 values (mark 10%) and 37% on 5 changes with doping (mark 50%), which misses.", "For AlN and its alloys alone, the sizes were off by these amounts: static permittivity −35 to +15% (9 values); constants e −13 to +24% (14 values); constants d −22 to +28% (9 values); coupling −4 to +94% (7 values); stiffness −16 to +14% (19 values); optical permittivity −6 to −3% (3 values).", "Most alloys' measured values are films' or resonators', and laboratories differ by up to about half, so that error may not all be the method's. Strained films, GaN's piezoelectric constants and hosts other than AlN, GaN and ZnO weren't checked against measurements.", "Against denser k-meshes, in three alloys, the semilocal permittivities, stiffnesses and e33 moved by 0.2% at most, and the shears' e by under 2%.", "In 8 polar cells VASP, along our DFT code's patterns of shifts, differed on average by 12.6% in the ions' part of ε33, 1.2% in e33 and 0.3% in C33.", "In 12 nitride alloys, the standard deviation between two or three quasi-random arrangements was 0 to 8% in e33, 1 to 12% in d33f and 0 to 5% in ε33."], "phases": {"wurtzite": {"static_permittivity_33": {"r²SCAN+rVV10": 10.3, "r²SCAN": 10.33, "PBEsol": 11.07, "LDA": 10.8}, "static_permittivity_11": {"r²SCAN+rVV10": 8.83, "r²SCAN": 8.87, "PBEsol": 9.37, "LDA": 9.12}, "optical_permittivity_33": {"r²SCAN+rVV10": 4.54, "r²SCAN": 4.52, "PBEsol": 4.96, "LDA": 4.86}, "optical_permittivity_11": {"r²SCAN+rVV10": 4.41, "r²SCAN": 4.39, "PBEsol": 4.79, "LDA": 4.7}, "e33_C_per_m2": {"r²SCAN+rVV10": 1.91, "r²SCAN": 1.86, "PBEsol": 2.01, "LDA": 2.08}, "e31_C_per_m2": {"r²SCAN+rVV10": -0.44, "r²SCAN": -0.41, "PBEsol": -0.48, "LDA": -0.51}, "e15_C_per_m2": {"r²SCAN+rVV10": -0.22, "r²SCAN": -0.2, "PBEsol": -0.25, "LDA": -0.27}, "d33f_pm_per_V": {"r²SCAN+rVV10": 6.69, "r²SCAN": 6.54, "PBEsol": 7.75, "LDA": 7.69}, "e31f_C_per_m2": {"r²SCAN+rVV10": -1.16, "r²SCAN": -1.1, "PBEsol": -1.31, "LDA": -1.38}, "thickness_coupling_kt2_percent": {"r²SCAN+rVV10": 12.3, "r²SCAN": 11.8, "PBEsol": 13.7, "LDA": 14.4}, "C33_GPa": {"r²SCAN+rVV10": 285, "r²SCAN": 285, "PBEsol": 260, "LDA": 271}, "C11_GPa": {"r²SCAN+rVV10": 323, "r²SCAN": 321, "PBEsol": 302, "LDA": 317}, "C12_GPa": {"r²SCAN+rVV10": 108, "r²SCAN": 105, "PBEsol": 106, "LDA": 113}, "C13_GPa": {"r²SCAN+rVV10": 108, "r²SCAN": 106, "PBEsol": 107, "LDA": 113}, "C44_GPa": {"r²SCAN+rVV10": 113, "r²SCAN": 113, "PBEsol": 104, "LDA": 108}, "sound_speed_along_c_km_per_s": {"r²SCAN+rVV10": 10.12, "r²SCAN": 10.11, "PBEsol": 9.76, "LDA": 9.89}, "gap_eV": {"r²SCAN+rVV10": 3.42, "r²SCAN": 3.42, "PBEsol": 2.8, "LDA": 3.02, "HSE06": 4.2}, "lattice_constants_A": {"r²SCAN+rVV10": [3.204, 4.964], "r²SCAN": [3.208, 4.972], "PBEsol": [3.212, 4.965], "LDA": [3.186, 4.924]}, "what_explains_them_in_r²SCAN+rVV10": {"c_over_a": 1.55, "mean_u": 0.3877, "least_and_most_buckling_of_a_column_A": [0.31, 0.69], "volume_per_cation_site_A3": 22.06, "density_g_per_cm3": 3.175, "by_element": {"Al": {"coordination": 3.9, "bond_A": 1.909, "bader_charge_e": 2.49, "born_charge_11_33_e": [2.56, 2.71], "shift_against_N_pm_per_MV_per_cm": 0.27, "shift_against_N_pm_per_percent_of_strain": 1.09}, "Ca": {"coordination": 4.0, "bond_A": 2.243, "bader_charge_e": 1.43, "born_charge_11_33_e": [2.13, 2.23], "shift_against_N_pm_per_MV_per_cm": 0.21, "shift_against_N_pm_per_percent_of_strain": 1.95}, "Si": {"coordination": 3.9, "bond_A": 1.798, "bader_charge_e": 3.11, "born_charge_11_33_e": [3.11, 3.31], "shift_against_N_pm_per_MV_per_cm": 0.18, "shift_against_N_pm_per_percent_of_strain": 0.77}, "N": {"coordination": 3.7, "bond_A": 1.9, "bader_charge_e": -2.46, "born_charge_11_33_e": [-2.57, -2.72]}}, "mean_stress_in_the_plane_GPa": 7.6, "effective_polar_frequency_11_33_per_cm": [601, 558], "ions'_part_of_the_permittivity_33": {"linear": 5.76, "between fields of ±1 MV/cm": 5.76}, "with_the_ions_clamped": {"e33_C_per_m2": -0.34, "C33_GPa": 417}, "ions'_part_of_e33_C_per_m2": {"linear": 2.25, "between strains of ±0.5%": 2.25}}}}, "changes": {"from": "AlN with Ca on 8.33% of the cation sites and Si on 8.33% of the cation sites, as a (0001) film at 0% biaxial strain", "the wurtzite phase's static permittivity along c": {"r²SCAN+rVV10": 0.35, "r²SCAN": 0.37, "PBEsol": 0.42, "LDA": 0.39, "methods_agree_on_the_sign": "yes"}, "the wurtzite phase's e33, in C/m²": {"r²SCAN+rVV10": 0.39, "r²SCAN": 0.4, "PBEsol": 0.42, "LDA": 0.41, "methods_agree_on_the_sign": "yes"}, "the wurtzite phase's d33 with its plane clamped, in pm/V": {"r²SCAN+rVV10": 2.13, "r²SCAN": 2.13, "PBEsol": 2.57, "LDA": 2.5, "methods_agree_on_the_sign": "yes"}, "the wurtzite phase's thickness coupling kt², in %": {"r²SCAN+rVV10": 5.0, "r²SCAN": 5.0, "PBEsol": 5.7, "LDA": 5.8, "methods_agree_on_the_sign": "yes"}, "the wurtzite phase's C33, in GPa": {"r²SCAN+rVV10": -48, "r²SCAN": -47, "PBEsol": -47, "LDA": -50, "methods_agree_on_the_sign": "yes"}}, "r²SCAN+rVV10_structure_of_the_wurtzite_phase": {"cell_A": [[9.611, 0.0, 0.0], [0.0, 11.097, 0.0], [0.0, 0.0, 9.928]], "fractional_positions": {"Al": "0.0005 0.9975 0.0005; 0.1652 0.2490 0.9968; 0.0004 0.1681 0.2484; 0.1614 0.4130 0.2509; 0.9983 0.9994 0.5003; 0.1660 0.2533 0.5015; 0.9966 0.1675 0.7497; 0.1635 0.4120 0.7462; 0.0018 0.4989 0.9963; 0.1690 0.7478 0.0044; 0.9973 0.6628 0.2522; 0.1637 0.9169 0.2479; 0.0001 0.5021 0.5031; 0.1502 0.7526 0.4996; 0.9978 0.6683 0.7517; 0.1590 0.9178 0.7578; 0.3318 0.9947 0.9951; 0.5001 0.2553 0.0087; 0.3310 0.1703 0.2462; 0.4983 0.4174 0.2368; 0.4947 0.2508 0.4952; 0.3331 0.1591 0.7548; 0.3277 0.5023 0.0121; 0.4972 0.7409 0.0029; 0.5068 0.9210 0.2508; 0.5139 0.7508 0.4970; 0.5007 0.9126 0.7556; 0.8313 0.2602 0.9944; 0.6656 0.1677 0.2563; 0.6695 0.9980 0.5041; 0.8342 0.2485 0.4993; 0.6652 0.1699 0.7429; 0.8372 0.4207 0.7477; 0.6718 0.5036 0.0042; 0.8365 0.7472 0.9971; 0.8308 0.9210 0.2569; 0.6687 0.5017 0.4973; 0.8361 0.7515 0.5025; 0.6763 0.6700 0.7476; 0.8415 0.9137 0.7485", "Ca": "0.3328 0.0025 0.4972; 0.5045 0.4095 0.7577; 0.3328 0.6701 0.7417; 0.6703 0.0064 0.9825", "Si": "0.3314 0.6605 0.2556; 0.3284 0.4935 0.4955; 0.8373 0.4174 0.2533; 0.6720 0.6645 0.2551", "N": "0.9958 0.0017 0.1924; 0.1626 0.2524 0.1880; 0.9999 0.1690 0.4401; 0.1666 0.4231 0.4393; 0.9998 0.0059 0.6921; 0.1637 0.2460 0.6951; 0.9950 0.1679 0.9444; 0.1684 0.4164 0.9429; 0.9901 0.4941 0.1948; 0.1758 0.7400 0.2016; 0.9937 0.6614 0.4398; 0.1408 0.9051 0.4304; 0.0022 0.5000 0.6933; 0.1390 0.7635 0.6851; 0.0036 0.6625 0.9493; 0.1635 0.9132 0.9542; 0.3341 0.9986 0.1973; 0.5023 0.2493 0.1990; 0.3274 0.1952 0.4288; 0.4934 0.4268 0.4388; 0.3290 0.9931 0.7246; 0.4942 0.2223 0.6780; 0.3351 0.1692 0.9500; 0.4985 0.4258 0.9936; 0.3235 0.5071 0.2061; 0.5031 0.7288 0.2033; 0.3325 0.6564 0.4384; 0.5241 0.9042 0.4339; 0.3131 0.4839 0.6632; 0.5296 0.7589 0.6802; 0.3305 0.6617 0.9683; 0.4809 0.8967 0.9459; 0.6708 0.0048 0.2092; 0.8314 0.2655 0.1943; 0.6681 0.1696 0.4458; 0.8355 0.4158 0.4309; 0.6721 0.0002 0.7034; 0.8349 0.2555 0.6888; 0.6634 0.2040 0.9292; 0.8359 0.4242 0.9414; 0.6844 0.5065 0.2029; 0.8226 0.7451 0.1963; 0.6738 0.6634 0.4300; 0.8344 0.9161 0.4481; 0.6911 0.5121 0.6806; 0.8374 0.7497 0.6914; 0.6683 0.6651 0.9442; 0.8602 0.9008 0.9351"}}, "run_times": ["one phase's search with PET-MAD, and its r²SCAN+rVV10 relaxations in our DFT code, 2 runs (96 atoms): 128 to 129 s each on 8 vCPUs (AMD EPYC).", "one phase's r²SCAN+rVV10 relaxations in our DFT code as a clamped film, with starts and steps from PET-MAD (96 atoms): 118 s on 8 vCPUs (AMD EPYC).", "r²SCAN+rVV10 relaxations and responses to fields and strains, for 1 phase, in our DFT code (96 atoms): 822 s on 16 vCPUs (Intel Xeon).", "the phases relaxed again in r²SCAN, in our DFT code, with steps from PET-MAD (96 atoms): 54 s on 8 vCPUs (Intel Xeon).", "r²SCAN relaxations and responses to fields and strains, for 1 phase, in our DFT code (96 atoms): 712 s on 16 vCPUs (Intel Xeon).", "the phases relaxed again in PBEsol, in our DFT code, with steps from PET-MAD (96 atoms): 46 s on 8 vCPUs (Intel Xeon).", "PBEsol relaxations and responses to fields and strains, for 1 phase, in our DFT code (96 atoms): 1,105 s on 16 vCPUs (Intel Xeon).", "the phases relaxed again in LDA, in our DFT code, with steps from PET-MAD (96 atoms): 46 s on 8 vCPUs (Intel Xeon).", "LDA relaxations and responses to fields and strains, for 1 phase, in our DFT code (96 atoms): 355 s on 16 vCPUs (Intel Xeon).", "HSE06 single points in our DFT code, with a search for lower electronic states (96 atoms): 152 s on 16 vCPUs (Intel Xeon)."]}